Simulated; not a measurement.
{"formula": "AgPdV2S4", "space_group": "P-3m1", "property": "relaxed structure and formation energy", "method": {"name": "r²SCAN", "program": "dft", "known_error": "On magnetic metals in our tests, it missed measured formation enthalpies by 0.08 eV per atom and volumes by 2% on average. Its competing phases and elements may have used any of our builds. Put on one zero, their energies agreed within 0.13 meV per atom in nine of ten, but about one magnetic run in fifty ended in another state."}, "notes": ["A learned potential took the relaxation's first steps, and DFT finished it. No distortion of lower symmetry was looked for, except any that an order of spins or orbitals brings, so the crystal may be unstable against one.", "The hull is built from a list of measured and predicted phases of these elements, in the same method. Most of those were relaxed by a learned potential and then loosely by DFT, which in a few left the potential's cell as it was.", "In our tests the cohesive energies of 22 transition metals missed by 0.4 eV per atom on average, and a compound carries its elements' errors in proportion.", "The states at the Fermi level are averaged over about 0.1 eV.", "A label such as S1 counts that element's sites, in the structure's order.", "Our list of phases has no other structure of this formula, so none was compared.", "Without a U, r²SCAN can turn an insulating sulfide or selenide with moments into a metal, as r²SCAN did GaV₄S₈ in our tests, though most such metals had no gap in HSE06 either.", "r²SCAN can give a metal moments that are too large, or that the real one lacks, and can choose the wrong order."], "caution": "Some of these results are doubtful; see the notes after them.", "structure": {"cell": {"a": 3.185, "c": 15.158}, "sites": [["Ag", "1a", 0, 0, 0], ["Pd", "1b", 0, 0, 0.5], ["V", "2d", "1/3", "2/3", 0.2538], ["S", "2c", 0, 0, 0.1586], ["S", "2c", 0, 0, 0.3493]], "relaxed_in": "r²SCAN", "before_relaxation": {"source": "a calculated one from the Open Quantum Materials Database", "space_group": "P-3m1", "cell": {"a": 3.164, "c": 15.317}, "sites": [["Ag", "1a", 0, 0, 0], ["Pd", "1b", 0, 0, 0.5], ["V", "2d", "1/3", "2/3", 0.2542], ["S", "2c", 0, 0, 0.1592], ["S", "2c", 0, 0, 0.3495]]}}, "values": {"formation_energy_eV_per_atom": -0.814, "energy_above_hull_meV_per_atom": 78, "cohesive_energy_eV_per_atom": 4.33, "band_gap_eV": 0.0, "states_at_fermi_level_per_eV_per_atom": 0.44, "unenhanced_sommerfeld_coefficient_mJ_per_K2_per_mol_of_atoms": 1.04, "density_g_per_cm3": 5.54, "volume_Å3_per_atom": 16.65, "magnetic_order": "antiferromagnetic", "kind_of_order_is_decided_in_this_method": false, "net_moment_μB_per_formula_unit": 0.0, "dimensions_of_bonding": 3, "is_polar": false, "nearest_neighbours_Å": {"Pd–S": 2.28, "V–S": 2.34, "Ag–S": 2.4}, "neighbours": {"Ag": "2 S at 2.40 Å (180° apart) and 6 Ag at 3.19 Å", "Pd": "2 S at 2.28 Å (180° apart)", "V": "6 S at 2.34 Å and 6 V at 3.19 Å [VS₆ trigonal prism]", "S1": "3 V at 2.34 Å and 1 Ag at 2.40 Å", "S2": "1 Pd at 2.28 Å and 3 V at 2.34 Å"}, "shortest_distances_of_other_pairs_Å": {"Pd–Pd": 3.19}, "lowest_mixture_of_other_formulas": [{"formula": "V3S4", "space_group": "C2/m", "share_of_atoms": 0.583, "formation_energy_eV_per_atom": -1.304, "structure_is_from": "the Materials Project"}, {"formula": "PdS", "space_group": "P4_2/m", "share_of_atoms": 0.25, "formation_energy_eV_per_atom": -0.467, "structure_is_from": "the Materials Project"}, {"formula": "Ag2S", "space_group": "Cmcm", "share_of_atoms": 0.125, "formation_energy_eV_per_atom": -0.125, "structure_is_from": "the Materials Project"}, {"formula": "Ag", "share_of_atoms": 0.042}], "energy_above_that_mixture_meV_per_atom": 78}, "notes_on_the_results": {"notes": ["Through its 6 S, V shares edges with 6 V. That count leaves out Ag and Pd.", "The formation energy is relative to fcc Ag, fcc Pd (ferromagnetic in r²SCAN, unlike the real metal; the moments lower that metal by about 10 meV per Pd atom), bcc V and orthorhombic S₈.", "The magnetic order is undecided, since the lowest states are too close to rank with confidence.", "In its magnetic order, a distortion shifts atoms by up to 0.02 Å, which is averaged out in the structure that is given."]}, "run_times": {"relaxation_and_ground_state": ["The learned potential PET-OMat, first guess at the structure, which DFT may not use (8 atoms): 10 s on 4 vCPUs (AMD EPYC).", "r²SCAN single point, 9 runs (8 atoms): from 10 s (98 k-points, spin-polarised) to 26 s (576 k-points, spin-polarised, light settings) on 4 vCPUs (AMD EPYC), summing to 2.8 min.", "r²SCAN single point, 13 runs (spin-polarised): from 9 s (16 atoms, 225 k-points, light settings) to 53 s (32 atoms, 144 k-points, light settings) on 16 vCPUs (AMD EPYC), summing to 4.6 min.", "r²SCAN relaxation, 5 runs (spin-polarised): from 13 s (8 atoms, 288 k-points, 5 steps) to 38 s (16 atoms, 144 k-points, 6 steps) on 16 vCPUs (AMD EPYC), summing to 91 s.", "r²SCAN single point with band energies (16 atoms, 512 k-points, bands at 314 k-points, spin-polarised): 88 s on 16 vCPUs (AMD EPYC).", "Together these used 2.2 vCPU-hours."]}}